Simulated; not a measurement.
{"formula": "KBaVF6", "space_group": "P3m1", "property": "electric field gradients and quadrupole couplings", "method": {"name": "r²SCAN+U (U = 1 eV on V)", "program": "dft", "known_error": "In our tests on 74 crystals, none a known magnet or with a U, 83 quadrupole couplings lay typically 10% from the measured ones, but small ones can be far off, and in four salts with nearly degenerate d orbitals Fe's Mössbauer splittings were mostly 1.6 to 3 times too large."}, "notes": ["The gradients are for atoms at rest. Vzz is the tensor's principal value of largest size. A coupling is the size of eQVzz/h, for the isotope's tabulated quadrupole moment Q (Stone, IAEA, INDC(NDS)-0833, 2021). A site's number counts its element's sites in the structure's order.", "The gradients are those of the magnetic state, whose order, uneven filling of the orbitals or slight distortion can give a site a gradient or an asymmetry that the structure's symmetry forbids. Where it makes a site's atoms differ, the largest is given. An NQR line leaves out the hyperfine field of that order, which would split it.", "The remaining notes are on the crystal's structure and ground state.", "In our tests on five chlorides and bromides, the gap in r²SCAN with a U was up to 1.5 eV too narrow. We have tested no fluoride, whose gap may be several eV too narrow.", "r²SCAN+U can choose the wrong magnetic order, or give one to a crystal that really has none."], "caution": "The crystal's structure or ground state is in some doubt; see the notes after the results.", "values": {"sites": {"K": {"Vzz_1e21_V_per_m2": -0.57, "asymmetry": 0.0, "isotope": "39K", "quadrupole_coupling_size_MHz": 0.83, "highest_NQR_line_MHz": 0.415}, "Ba": {"Vzz_1e21_V_per_m2": -3.58, "asymmetry": 0.0, "isotope": "137Ba", "quadrupole_coupling_size_MHz": 20.4, "highest_NQR_line_MHz": 10.2}, "V": {"Vzz_1e21_V_per_m2": 9.3, "asymmetry": 0.0, "Vzz_axis": "along c", "isotope": "51V", "quadrupole_coupling_size_MHz": 11.7, "highest_NQR_line_MHz": 2.51}, "F1": {"Vzz_1e21_V_per_m2": 5.69, "asymmetry": 0.3}, "F2": {"Vzz_1e21_V_per_m2": 5.16, "asymmetry": 0.32}}}, "structure": {"cell": {"a": 5.725, "c": 4.534}, "sites": [["K", "1a", 0, 0, 0], ["Ba", "1b", "1/3", "2/3", 0.4419], ["V", "1c", "2/3", "1/3", 0.7357], ["F", "3d", 0.4985, 0.5015, 0.9564], ["F", "3d", 0.8291, 0.1709, 0.4962]], "relaxed_in": "r²SCAN+U (U = 1 eV on V)", "starting_structure": "a calculated one from the Alexandria database"}, "ground_state": {"method": "r²SCAN+U", "program": "dft", "energy_above_hull_meV_per_atom": 0, "magnetic_order": "ferromagnetic", "kind_of_order_is_decided_in_this_method": false}, "notes_on_the_results": {"notes": ["By Löwdin's projections, V's d orbitals hold 3.10 electrons, and dxy + dx²−y² − (dxz + dyz)/2 − dz² is +0.51, with z along the axis of Vzz. These counts move charge from anions to cations, so they compare only between sites with like neighbours, and to about 0.03 electron. A positive imbalance makes Vzz more positive, but uneven p orbitals, which aren't counted, often outweigh it.", "The remaining notes are on the crystal's structure and ground state.", "The magnetic order is undecided, since the lowest states are too close to rank with confidence.", "The electrons with a U may settle in several states, and this is the lowest that a search found in this cell."]}, "run_times": {"this_property": ["r²SCAN+U single point with electric field gradients (9 atoms, 384 k-points, spin-polarised): 30 s on 4 vCPUs (AMD EPYC).", "r²SCAN+U single point (9 atoms, 384 k-points, spin-polarised): 31 s on 4 vCPUs (AMD EPYC).", "Together these used 4.1 vCPU-minutes."]}}